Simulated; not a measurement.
{"formula": "Rh8Pt2Sn", "space_group": "C2/m", "property": "plasma frequency and Fermi velocity", "method": {"name": "r²SCAN", "program": "The DFT code and BoltzTraP2 26.3.1", "known_error": "In our tests on 28 metals, its plasma frequencies missed the measured ones by 13% in the median and were mostly too high, most of all in the magnets Fe and FeSn, at 1.7 and 2.6 times the measured."}, "notes": ["BoltzTraP2 interpolated the bands from 7352 irreducible k-points. The sums over the Fermi surface are at 300 K, without spin–orbit coupling. The plasma frequency is Drude's, unscreened. All electrons are taken to have one mean free path λ, which isn't calculated. Correlations that make electrons heavier are left out."], "values": {"plasma_frequency_eV": 3.79, "rms_fermi_velocity_1e5_m_per_s": 2.54, "resistivity_times_mean_free_path_1e-16_ohm_m2": 9.5, "lowest_plasma_frequency_eV": 3.33, "highest_plasma_frequency_eV": 4.3, "resistivity_times_mean_free_path_along_best_axis_1e-16_ohm_m2": 7.32, "resistivity_times_mean_free_path_along_worst_axis_1e-16_ohm_m2": 12.5}, "structure": {"cell": {"a": 13.925, "b": 3.877, "c": 6.117, "beta": 105.19}, "sites": [["Rh", "4i", 0.0905, 0, 0.4561], ["Rh", "4i", 0.183, 0, 0.9128], ["Rh", "4i", 0.362, 0, 0.8154], ["Rh", "4i", 0.4554, 0, 0.279], ["Pt", "4i", 0.2751, 0, 0.3616], ["Sn", "2a", 0, 0, 0]], "relaxed_in": "r²SCAN", "starting_structure": "a calculated one from the Alexandria database"}, "ground_state": {"method": "r²SCAN", "program": "dft", "energy_above_hull_meV_per_atom": 34, "magnetic_order": "none"}, "notes_on_the_results": {"notes": ["The plasma frequency is 4.30 eV along b, 3.68 at 27° from the normal to the ab plane and 3.33 at 6° from [10−1], with a root mean square of 3.79. On their own k-mesh, these sums have 1.24 states per eV and atom at the Fermi level.", "The resistivity times λ is 7.32 × 10⁻¹⁶ Ω m² along b, 10.1 at 23° from the normal to the ab plane and 12.5 at 2° from [10−1], with a harmonic mean of 9.50."]}, "run_times": {"this_property": ["r²SCAN single point with band energies, 18 runs (11 atoms, 336 k-points): from 17 s (bands at 128 k-points) to 81 s (bands at 919 k-points) on 16 vCPUs (Intel Xeon), summing to 13 min.", "BoltzTraP2, band interpolation and Boltzmann transport, 4 runs (11 atoms, 11 bands): from 4 s (384 irreducible k-points) to 51 s (2,740 irreducible k-points) on 4 vCPUs (AMD EPYC), summing to 70 s.", "BoltzTraP2, band interpolation and Boltzmann transport (11 atoms, 11 bands, 7,352 irreducible k-points): 1.7 min on 32 vCPUs (AMD EPYC).", "Together these used 4.3 vCPU-hours."]}}